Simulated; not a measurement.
{"formula": "GaN", "space_group": "P6_3mc", "property": "a dopant's or impurity's charge states, levels and formation energy", "of": {"defect": "C on Ga's site"}, "series": ["Guests on Ga's site in GaN (P6_3mc)", "C on Ga's site in different crystals"], "results": {"r²SCAN": {"method": {"name": "r²SCAN supercell at one k-point, searched from several starting structures in PBEsol, corrected for its size, and set against HSE06's band edges, with the energies of the states that are stable or nearly so from a larger supercell of 140 atoms", "program": "VASP 6.6.1 for the supercells and the alignment of the band edges, and our DFT code for the host's permittivities, gap in HSE06 and competing phases, with our own scripts for the search, the relaxations and the size correction", "known_error": "As it's run here, 16 levels of single donors were 0.12 eV from measured ones on average, or 39% of their mean depth. It gave no value for 4 more, which may be the harder ones. The tests of the method as it's run here weren't blind: the calculation, and our rules for which values count, were refined after results on those cases had been seen, though nothing was fitted to them. With earlier builds and no larger supercell, a blind test missed our pass mark on 20 donors, whose depths were 0.15 eV from measured ones on average (75% of the mean depth). Formation energies were checked only for 8 interstitial 3d metals in Si, and were 0.43 eV (16%) from measured ones on average, and mostly too low.", "formation_energies": "They are VASP's, all raised by 0.09 eV, which is our DFT code's difference from it on single points at a charge of +1, each with its own elements. That is because VASP's PAW files here are lighter."}, "values": {"host_band_gap_in_HSE06_eV": 3.21, "stable_charges": [1, 0], "transition_levels": [{"charges": "+1/0", "rests_on": "a hydrogen-like model with r²SCAN's band mass", "above_valence_band_eV": 3.19, "below_conduction_band_eV": 0.03, "kind": "shallow donor"}], "formation_energy_with_fermi_level_at_valence_band_top_eV": {"+1": 2.65, "0": 5.83, "-1": 9.42}, "formation_energy_with_fermi_level_in_mid_gap_eV": 4.25, "growth_for_these_energies": {"favours_the_defect": "most", "chemical_potentials_from_elements_at_0_K_eV": {"C": 0.0, "Ga": -0.27}, "in_equilibrium_with": ["elemental C", "N₂ gas at 1000 K and 1 bar"]}}, "bader_charges": {"method": "Bader's partition of r²SCAN's density in our DFT code, on VASP's structures and spins, in units of e. They are usually much smaller than formal charges.", "by_the_cell's_charge": {"+1": {"guest": 1.03, "atom_that_it_replaces": 1.67, "nearest_neighbours": [{"element": "N", "count": 4, "mean_charge": -1.35, "in_the_perfect_crystal": -1.67}]}}}, "second_code": {"method": "Our DFT code repeated the stable states in r²SCAN as single points on VASP's structures and spins, with its own PAW files and its own energies of the elements. It then searched each for a lower electronic state, with the spin free and the atoms held. The structures, the band edges, any change in a larger supercell and any hydrogen-like estimate are taken from the first calculation, so those aren't checked.", "formation_energy_from_the_elements_in_mid_gap": {"VASP_eV": 4.43, "dft_eV": 4.52, "difference_as_percent": 2.1}, "search_by_charge": {"+1": "It found no state more than 0.05 eV lower."}}}, "HSE06": {"method": {"name": "HSE06 supercell at one k-point, with the atoms relaxed from where r²SCAN left them after a search in PBEsol, and corrected for its size, with r²SCAN's changes of energy in a larger supercell of 140 atoms", "program": "Our DFT code, after the semilocal runs in VASP 6.6.1, with our own scripts for the search, the relaxations and the size correction", "known_error": "As it's run here, 19 levels of single donors were 0.10 eV from measured ones on average, or 32% of their mean depth. It gave no value for 1 more, which may be the harder ones. The tests of the method as it's run here weren't blind: the calculation, and our rules for which values count, were refined after results on those cases had been seen, though nothing was fitted to them. With an earlier build of VASP, no larger supercell and the atoms held, a blind test missed our pass mark on 20 donors, whose depths were 0.13 eV from measured ones on average (59% of the mean depth)."}, "values": {"host_band_gap_eV": 3.21, "stable_charges": [1, 0], "transition_levels": [{"charges": "+1/0", "rests_on": "a hydrogen-like model with r²SCAN's band mass", "above_valence_band_eV": 3.19, "below_conduction_band_eV": 0.03, "kind": "shallow donor"}]}}, "DD-RSH-CAM": {"method": {"name": "DD-RSH-CAM supercell at one k-point, with the atoms relaxed from where r²SCAN left them after a search in PBEsol, and corrected for its size, with r²SCAN's changes of energy in a larger supercell of 140 atoms", "program": "Our DFT code, after the semilocal runs in VASP 6.6.1, with our own scripts for the search, the relaxations and the size correction", "known_error": "As it's run here, 20 levels of single donors were 0.15 eV from measured ones on average, or 50% of their mean depth, and mostly too deep. The tests of the method as it's run here weren't blind: the calculation, and our rules for which values count, were refined after results on those cases had been seen, though nothing was fitted to them. With an earlier build of VASP, no larger supercell and the atoms held, a blind test missed our pass mark on 17 donors, whose depths were 0.19 eV from measured ones on average (79% of the mean depth)."}, "values": {"host_band_gap_eV": 3.63, "stable_charges": [1, 0], "transition_levels": [{"charges": "+1/0", "rests_on": "a hydrogen-like model with r²SCAN's band mass", "above_valence_band_eV": 3.61, "below_conduction_band_eV": 0.03, "kind": "shallow donor"}]}}}, "agreement": "The functionals r²SCAN, HSE06 and DD-RSH-CAM agree that this defect can turn positive (a donor level), and that it is stable at a charge of +1 and 0. A level counts here however deep it is, and needn't dope the crystal. The one level that can be compared is (+1/0): r²SCAN, HSE06 and DD-RSH-CAM make it shallow by the same hydrogen-like model, and differ by under 1% of the gap. These results aren't independent: the hybrids start from r²SCAN's structures and spins, or from each other's, and try no other charge, and r²SCAN takes HSE06's band edges.", "formation_energy_from_the_elements_in_mid_gap": {"about": "The guest comes from its element at 0 K, and any atom that it replaces returns to its own, so no compound limits their chemical potentials. The Fermi level is in the middle of HSE06's gap, and each method has its own lowest charge there. The elements have r²SCAN's structures and magnetic orders in each method, but for weak moments and moves worth under 0.05 eV, and any change that r²SCAN found in a larger supercell is added in each. Unless it's noted otherwise, the r²SCAN and rev-vdW-DF2 values are VASP's, shifted by our DFT code's difference from it on single points in r²SCAN. The HSE06 value comes from the same code and supercells as its levels, with no dispersion forces. The rev-vdW-DF2 value comes from single points in VASP on r²SCAN's structures and spins, at each charge within 0.5 eV of the lowest in r²SCAN. HSE06's and rev-vdW-DF2's formation energies haven't been checked against measurements.", "r²SCAN": {"program": "VASP, shifted towards our DFT code", "charge": 1, "energy_eV": 4.52}, "HSE06": {"program": "our DFT code", "charge": 1, "energy_eV": 4.43, "by_charge_with_fermi_level_at_valence_band_top_eV": {"+1": 2.82}}, "rev-vdW-DF2": {"program": "VASP, shifted towards our DFT code", "charge": 1, "energy_eV": 3.81}, "agreement": {"on_the_sign": "they agree", "spread_eV": 0.71, "spread_as_percent_of_the_mean_size": 17}}, "explaining_quantities": {"about": "These are for the first supercell, and the charges that came out stable, except those whose energy is only an estimate. Each functional relaxes from the last one's structure, and stops once it's predicted to gain under 8 meV more (16 in r²SCAN, after its first step), so distances may be a few hundredths of an Å off its own minimum, or still the last one's. One k-point can split bonds that should be equal, by as much as 6% for a soft centre in a narrow gap, and so a splitting of that size doesn't show a real distortion. A guest's move off its site may be false too. Orbitals are Kohn–Sham ones at the supercell's one k-point, which misses the band edges, and count from that functional's own valence-band top with no correction for the cell's charge, so they aren't transition levels. The nearest atoms needn't all be bonded.", "host_band_edges_on_r²SCAN's_structure_with_the_mean_potentials_aligned": {"r²SCAN": {"valence_band_top_eV": 0.0, "conduction_band_bottom_eV": 2.33}, "HSE06": {"valence_band_top_eV": -0.56, "conduction_band_bottom_eV": 2.65}}, "host_static_permittivity_in_r²SCAN_principal_values": [9.6, 9.6, 10.6], "r²SCAN": {"moments_and_shares": "within VASP's atomic spheres", "nearest_atoms_of_the_replaced_atom_Å": {"N": [1.95, 1.95, 1.95, 1.95]}, "by_charge": {"+1": {"nearest_atoms_Å": {"N": [1.56, 1.57, 1.57, 1.57]}, "guest_off_its_site_Å": 0.01, "largest_move_of_a_host_atom_Å": 0.39, "the_cell's_moment_μB": 0, "highest_filled_orbital": {"eV": -0.2, "percent_on_the_guest": 0}, "lowest_empty_orbital": {"eV": 3.03, "percent_on_the_guest": 3}}}}, "HSE06": {"moments_and_shares": "Hirshfeld's and Voronoi's, in our DFT code", "nearest_atoms_of_the_replaced_atom_Å": {"N": [1.95, 1.95, 1.95, 1.95]}, "by_charge": {"+1": {"nearest_atoms_Å": {"N": [1.56, 1.57, 1.57, 1.57]}, "guest_off_its_site_Å": 0.02, "largest_move_of_a_host_atom_Å": 0.41, "the_cell's_moment_μB": 0, "highest_filled_orbital": {"eV": -0.22, "percent_on_the_guest": 0}, "lowest_empty_orbital": {"eV": 3.93, "percent_on_the_guest": 2}}}}, "DD-RSH-CAM": {"moments_and_shares": "Hirshfeld's and Voronoi's, in our DFT code", "nearest_atoms_of_the_replaced_atom_Å": {"N": [1.95, 1.95, 1.95, 1.95]}, "by_charge": {"+1": {"nearest_atoms_Å": {"N": [1.56, 1.57, 1.57, 1.57]}, "guest_off_its_site_Å": 0.02, "largest_move_of_a_host_atom_Å": 0.41, "the_cell's_moment_μB": 0, "highest_filled_orbital": {"eV": -0.23, "percent_on_the_guest": 0}, "lowest_empty_orbital": {"eV": 4.46, "percent_on_the_guest": 2}}}}}, "structure": {"host": {"relaxed_in": "r²SCAN", "relaxed_by": "our DFT code", "cell": {"a": 3.184, "c": 5.184}, "sites": [["Ga", "2b", "1/3", "2/3", 0], ["N", "2b", "1/3", "2/3", 0.3768]], "starting_structure": "a calculated one from the Materials Project"}, "defect_in_r²SCAN": {"supercell_vectors_Å": [[9.552, 0.0, 0.0], [4.776, 8.272, 0.0], [0.0, 0.0, 10.369]], "the_16_nearest_atoms_from_the_guest_by_charge_Å": {"+1": [["N", 0.0, 0.0, 1.56], ["N", 0.01, 1.48, -0.53], ["N", 1.29, -0.73, -0.53], ["N", -1.28, -0.74, -0.52], ["Ga", 0.0, 1.83, 2.5], ["Ga", 1.58, -0.92, 2.49], ["Ga", -1.58, -0.92, 2.5], ["Ga", 0.0, 1.77, -2.56], ["Ga", 1.53, -0.89, -2.56], ["Ga", -1.54, -0.89, -2.56], ["Ga", -3.14, 0.04, 0.01], ["Ga", -1.53, -2.74, 0.01], ["Ga", -1.6, 2.71, 0.01], ["Ga", 1.61, 2.7, 0.01], ["Ga", 1.54, -2.74, 0.01], ["Ga", 3.14, 0.04, 0.01]]}}}, "notes": {"on all the methods": ["Charges from +1 to −1 were calculated, in a supercell of 72 atoms whose images lie 9.6 Å apart. There, at one mean-value k-point, away from Γ, VASP relaxed 31 defect structures with PBEsol, and then, with r²SCAN, the best at each charge that the defect held. A relaxation stops, often at its first step in the second functional, once it is predicted to gain under 4 meV more in the first or 8 meV in the second (16 after its first step), and that gain is counted. One that runs out of steps may have up to 50 meV left. The size correction (after Kumagai and Oba) uses a static permittivity of 9.6 to 10.6 by axis. Of the structures in PBEsol, 16 began from random distortions, at charges of +1 and −1. Where PBEsol left other forms near the best there, the lowest few were relaxed in r²SCAN too. Last, three in PBEsol began from the best structure of a nearby charge. That stage found no clearly lower state that is counted.", "At a charge of +1, it has 4 N at 1.57 Å, where Ga had 4 N at 1.95 Å.", "Only the nearest neighbours are listed, so longer bonds may be left out.", "Every value leaves out spin–orbit coupling, which in r²SCAN hardly changes the host's gap.", "The host was relaxed with its symmetry kept. On a coarser k-mesh that both codes took, VASP's gap with the supercell's PAW files differs from our DFT code's in HSE06 by −0.009 eV (−0.3%), and in DD-RSH-CAM by −0.003 eV (−0.1%).", "DD-RSH-CAM's share of exact exchange comes from the electronic permittivity in r²SCAN, and wasn't made self-consistent. Fitted to the screening in the random-phase approximation on r²SCAN's bands, its inverse range is 1.44 Å⁻¹.", "The search can still miss a lower structure. In 91 settled defects of a random sample, twelve further random starting structures at each charge that they held lowered the least energy at some Fermi level by over 0.1 eV in 11, in r²SCAN's first supercell. The median of those falls was 0.4 eV (17% of the gap), and the largest 1.9 eV. Counting unstable charges too, 27 of 424 states fell by over 0.1 eV. This record's values include no such further random structures.", "To scale any error here, 0.1 eV is 3.1% of this crystal's gap in HSE06. The tests and other runs of ours that the methods' notes cite mostly used earlier builds of the programs."], "on r²SCAN": ["Aligned by the mean electrostatic potential, HSE06's valence-band top lies 0.56 eV below r²SCAN's, and its conduction-band bottom 0.32 eV above r²SCAN's, whose gap is 2.33 eV with the supercell's settings. Unless it is said below, a deep level stays put while those edges move, so its depth changes by that edge's shift.", "With r²SCAN, VASP also relaxed the states that are stable or nearly so in a larger supercell, of 140 atoms whose images lie 12.2 Å apart, and corrected them likewise. That changed their energies by −0.27 eV at +1. The results include those changes, while the structures are the first cell's. Any other charge takes the change of the nearest one that was repeated. Counting from the valence-band top, the first cell alone gave (+1/0) shallow, about 0.026 eV from the conduction-band bottom by a hydrogen-like model. A still larger cell might move the formation energy by up to as much again, either way.", "The level (+1/0) is shallow: no deeper state of its electron was found by a search that began in PBEsol, and a hydrogen-like model with a calculated band mass of 0.19 free-electron masses binds it by roughly 0.026 eV. No negative state was found to be stable in the gap (though the crossing (+1/−1) lies only 0.17 eV inside the conduction band).", "At a charge of −1 it or the atoms near it can rearrange, but the best such structure that was found misses being stable by 0.37 eV where it comes nearest: it has 3 N at 1.31 to 1.47 Å, where Ga had 4 N at 1.95 Å (of which 1 N is now 2.69 Å away), and lies 0.6 Å off the site, and one N atom has moved 0.8 Å towards the defect's site.", "N₂ is taken as no richer than at 1000 K and 1 bar, and all else is at 0 K.", "HSE06 often makes so wide a gap too narrow, by a few tenths of an eV or, in the widest, by over 2 eV, so levels may lie further from one edge or both than is given, and one just inside the true gap may be missed. The edges' error also passes into the formation energies of charged states, and of those with a shallow or localised carrier.", "The chemical potentials rest on energies at 0 K in r²SCAN, by our DFT code, of the elements, the host and any competing phases, each relaxed within its symmetry and searched for lower magnetic states in small cells. Those phases were picked from lists of known and predicted crystals by earlier calculations and learned potentials' estimates, so one may have been missed. Unmeasured cells that seem to be only the host with a little of the guest weren't counted."], "on HSE06": ["Our DFT code then relaxed the perfect cell and three of the defect's structures in HSE06, on the same lattice. The perfect cell's atoms hardly moved. The valence-band top and the gap of 3.21 eV are HSE06's by our DFT code for the crystal's own cell, whose atoms were relaxed likewise, but on a k-mesh and with its symmetry kept. That hardly changed the gap.", "At each structure's end our DFT code searched for a lower electronic state, with the net spin free. The atoms were held in that search, so it can miss a state that is lower only once they have moved. For the states that count it found none more than 0.03 eV lower.", "With r²SCAN, VASP also relaxed the states that are stable or nearly so in a larger supercell, of 140 atoms whose images lie 12.2 Å apart, and corrected them likewise. That changed their energies by −0.27 eV at +1. HSE06 wasn't run in that cell, and its energies at those charges are given the same changes. Any other charge takes the change of the nearest one that was repeated.", "As the Fermi level rises through the gap, the defect's charge goes from +1 to 0. (+1/0) is shallow: no deeper state of its electron was found, and a hydrogen-like model with a calculated band mass of 0.19 free-electron masses binds it by roughly 0.026 eV. No negative state was found to be stable in the gap (though the crossing (+1/−1) lies only 0.21 eV inside the conduction band).", "Counting from the valence-band top, the study from r²SCAN's energies, in the same gap, has (+1/0) shallow, about 0.026 eV from the conduction-band bottom by a hydrogen-like model.", "At a charge of −1 it can rearrange, but the best such structure that was found misses being stable by 0.44 eV where it comes nearest: it has 3 N at 1.29 to 1.46 Å, where Ga had 4 N at 1.95 Å (of which 1 N is now 2.79 Å away), and lies 0.7 Å off the site, and one N atom has moved 0.8 Å towards the defect's site.", "The defect's own relaxation in HSE06 gained 0.00 eV at +1, 0.00 eV at 0 and 0.04 eV at −1.", "A shallow level's depth isn't the hybrid's own, since the model takes the mass and permittivity that the study in r²SCAN used. HSE06 often makes so wide a gap too narrow, by a few tenths of an eV or, in the widest, by over 2 eV, so levels may lie further from one edge or both than is given, and one just inside the true gap may be missed."], "on DD-RSH-CAM": ["Our DFT code then relaxed the perfect cell and three of the defect's structures in DD-RSH-CAM, on the same lattice. The perfect cell's atoms hardly moved. The valence-band top and the gap of 3.63 eV are DD-RSH-CAM's by our DFT code for the crystal's own cell, whose atoms were relaxed likewise, but on a k-mesh and with its symmetry kept. That hardly changed the gap. DD-RSH-CAM's share of exact exchange falls from 100% at short range to 18% at long range, which is the inverse of the crystal's electronic permittivity, and is half way between at 0.3 Å.", "At each structure's end our DFT code searched for a lower electronic state, with the net spin free. The atoms were held in that search, so it can miss a state that is lower only once they have moved. For the states that count it found none more than 0.03 eV lower.", "With r²SCAN, VASP also relaxed the states that are stable or nearly so in a larger supercell, of 140 atoms whose images lie 12.2 Å apart, and corrected them likewise. That changed their energies by −0.27 eV at +1. DD-RSH-CAM wasn't run in that cell, and its energies at those charges are given the same changes. Any other charge takes the change of the nearest one that was repeated.", "As the Fermi level rises through the gap, the defect's charge goes from +1 to 0. (+1/0) is shallow: no deeper state of its electron was found, and a hydrogen-like model with a calculated band mass of 0.19 free-electron masses binds it by roughly 0.026 eV. No negative state was found to be stable in the gap (though the crossing (+1/−1) lies only 0.13 eV inside the conduction band).", "Counting from the valence-band top, the study from r²SCAN's energies, in HSE06's gap of 3.2 eV, has (+1/0) shallow, about 0.026 eV from the conduction-band bottom by a hydrogen-like model.", "At a charge of −1 it can rearrange, but the best such structure that was found misses being stable by 0.29 eV where it comes nearest: it has 3 N at 1.29 to 1.45 Å, where Ga had 4 N at 1.95 Å (of which 1 N is now 2.81 Å away), and lies 0.7 Å off the site, and one N atom has moved 0.8 Å towards the defect's site.", "The defect's own relaxation in DD-RSH-CAM gained 0.01 eV at +1, 0.00 eV at 0 and 0.07 eV at −1.", "A shallow level's depth isn't the hybrid's own, since the model takes the mass and permittivity that the study in r²SCAN used."]}, "run_times": ["HSE06 single point, with a search for lower states, in our DFT code (72 atoms): 217 s on 8 vCPUs (AMD EPYC).", "HSE06 relaxation, with a search for lower states, in our DFT code (72 atoms): 87 s on 8 vCPUs (AMD EPYC).", "HSE06 band edges of the host in our DFT code (4 atoms): 6 s on 16 vCPUs (AMD EPYC).", "HSE06 relaxation of the host's own cell in our DFT code (4 atoms): 14 s on 8 vCPUs (Intel Xeon).", "HSE06 band edges of the host in our DFT code (4 atoms): 13 s on 8 vCPUs (AMD EPYC).", "HSE06 relaxation, with a search for lower states, in our DFT code, 3 runs (72 atoms): 16 to 19 s each on one H200.", "DD-RSH-CAM single point, with a search for lower states, in our DFT code (72 atoms): 358 s on 8 vCPUs (AMD EPYC).", "DD-RSH-CAM relaxation, with a search for lower states, in our DFT code (72 atoms): 154 s on 8 vCPUs (AMD EPYC).", "DD-RSH-CAM band edges of the host in our DFT code (4 atoms): 7 s on 16 vCPUs (AMD EPYC).", "DD-RSH-CAM relaxation of the host's own cell in our DFT code (4 atoms): 15 s on 8 vCPUs (AMD EPYC).", "DD-RSH-CAM band edges of the host in our DFT code (4 atoms): 21 s on 8 vCPUs (Intel Xeon).", "DD-RSH-CAM relaxation, with a search for lower states, in our DFT code, 3 runs (72 atoms): 23 to 25 s each on one H200.", "HSE06 single point of a reference in our DFT code, 2 runs (4 atoms): 26 to 38 s each on 8 vCPUs (AMD EPYC).", "r²SCAN single point, with a search for lower states, in our DFT code, 2 runs (72 atoms): 41 to 46 s each on 8 vCPUs (AMD EPYC).", "r²SCAN single point of a reference in our DFT code, 2 runs (4 atoms): 4 s each on 8 vCPUs (AMD EPYC)."]}